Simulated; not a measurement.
{"film": "amorphous In–Ga–Zn oxide (In:Ga:Zn = 3:1:2)", "defect": "an oxygen vacancy", "method": "Plane-wave PAW DFT in VASP 6.6.1, with the potentials In_d, Ga_d_GW, Zn, O and H, at 450 eV, in a periodic amorphous cell of about 72 metal atoms, made self-consistent at the one k-point (¼, ¼, ¼). Each run begins with a rough one in PBEsol, which in a charged cell gives a BRMIX warning, as it starts from neutral atoms. Every run is a single point at a structure that r²SCAN relaxed in our DFT code, in a cell that a learned potential had quenched. A defect's structure is a minimum from a search about one site. It needn't be the lowest there, nor its charge the stable one. The cell has one defect for about 100 O, and a uniform background cancels any charge. Its O are matched to the perfect film's by the least movement, which also names any vacant site, and a distance from the defect is from the nearest of that site and its H. r²SCAN and LAK are meta-GGAs, and HSE06 is a screened hybrid. A quadrupole coupling, as NMR sees it, is C_Q = eQV_zz/h, where V_zz is the largest principal value in size of the electric field gradient at the nucleus, with the atoms at rest and no spin. η is that tensor's asymmetry, from 0 to 1, and near 1 the sign of C_Q means little. Q is 2.85783 for ²H, −25.58 for ¹⁷O, 772 for ¹¹⁵In, 107 for ⁷¹Ga and 122 for ⁶⁷Zn, in mb (Pyykkö, Mol. Phys. 116, 1328, 2018), the last good to 8%. The cores are frozen, so their polarisation is left out. The atoms described are any H, any hydroxyl's O, the nearest metal to any H on metal and, where electrons are trapped, the nearby metal or pair of metals whose spheres gain most s electrons in r²SCAN. Beside an H, those must also match the metals that hold the electrons in our DFT code. If that leaves no O or no metal, the most changed one is added, which is that within 4 Å whose 1s level the defect moves most, up or down. In, Ga and Zn count as bonded to O within 2.65, 2.35 and 2.5 Å, and to H within 2.45, 2.2 and 2.25, and H to O within 1.3.", "film's_making": "The film is modelled by 7 cubic, periodic and stoichiometric cells of 168 atoms, with no surface and no hydrogen of their own. A learned potential cooled each from a melt, at 10 K/ps from 1,900 to 700 K, at no pressure. 1 more of this film's cells was dropped for beginning to crystallise. r²SCAN relaxed the cells to zero pressure, though a cube keeps a shear stress of about 1 GPa, and aged them: it put a vacancy (neutral, and +2) or a proton at each O, or a hydride beside each metal atom, relaxed, undid that and relaxed again, and kept any form that was over 0.04 eV lower with no O–O or metal–metal bond. A wider search can still find lower ones. A sputtered or ALD film isn't made so, and its structure may differ.", "known_errors": "Against PySCF's r²SCAN with all electrons in 11 small molecules, the gradients at In, Ga and Zn were on average 10 to 12% too small with the usual potentials, and 2 to 4% with semicore ones, which free the next s and p shells. With either they were about 4% too small at O, and 3% too large at H. In four cells of amorphous InGaZnO₄, semicore potentials raised In's by 10%, Ga's by 9% and Zn's by 4%. No value here is corrected for that. In five defects' cells with the usual potentials, a cutoff of 600 eV or four k-points moved an element's in r²SCAN by under 1% on average. No larger cell was tried, and no second code has repeated a film.", "lab_check": "Against seven measured couplings of Zn, Ga and O in crystalline oxides and hydroxides, r²SCAN's median miss was 20%, which misses our bar of 15%, LAK's 20% and HSE06's 18%. r²SCAN's were 20 to 26% too small at three Ga, 43% at the one Zn, and up to 17% too large at three O. With semicore potentials, which we tried afterwards, its median miss was 18%. We found none at In or H, or in a film.", "series": "Quadrupole couplings: oxygen vacancies in amorphous In–Ga–Zn oxide (In:Ga:Zn = 3:1:2)", "cell": {"name": "cell 7, site 147", "atoms_with_no_defect": "In36 Ga12 Zn24 O96", "side_Å": 12.89, "film's_density_g/cm³": 6.19}, "charge": "+2", "metals_about_the_vacant_site_in_the_perfect_film": "InGaZn", "atoms_within_4_Å_of_the_defect_or_described_below,_by_their_numbers_in_this_cell,_xyz_in_Å": "the vacant site: 0.00 0.00 0.00; Zn 71: 1.27 0.82 1.04; Ga 44: -1.51 1.27 -0.33; O 131: 0.11 2.05 -0.02; O 89: -1.93 -0.55 -0.49; In 6: -0.92 -2.38 -0.48; O 148: 2.58 -0.51 0.32; O 152: 0.39 0.30 2.65; O 136: 0.67 -1.76 -2.01; O 145: -2.42 1.29 1.29; In 26: 2.19 -2.36 -0.57; In 23: 1.71 -0.18 -2.95; O 114: 2.57 1.39 -1.78; O 101: -2.33 2.01 -1.88; In 16: -1.56 0.69 3.19; O 160: -1.90 -2.81 1.32; O 115: 0.68 -3.66 0.11; In 35: -3.38 -1.24 1.13; O 150: 0.27 1.14 -3.63; O 94: 2.56 2.20 1.76", "about_this_form": ["This form is a minimum in r²SCAN, but not in HSE06. Relaxing it in HSE06 in our DFT code led to another structure, with a move of 0.6 Å. All values here, HSE06's included, are at r²SCAN's structure."], "nuclei": [{"nucleus": "¹⁷O of atom 89", "is": "the most changed O within 4 Å", "neighbours_(and_how_many_O_each_metal_has)": "Ga at 1.88 Å (4 O), In at 2.08 Å (5 O), Zn at 2.16 Å (4 O), In at 2.28 Å (6 O)", "from_the_defect_Å": 2.06, "in_the_perfect_film": "Zn at 1.92 Å (4 O), Ga at 2.06 Å (5 O), In at 2.11 Å (6 O), In at 2.12 Å (6 O)", "moved_from_there_Å": 0.6, "in_the_perfect_film_in_r²SCAN": {"C_Q_MHz": -1.04, "η": 0.61}, "C_Q_MHz": {"r²SCAN": 3.49, "LAK": 3.35, "HSE06": 3.58}, "η": {"r²SCAN": 0.72, "LAK": 0.65, "HSE06": 0.76}}, {"nucleus": "¹¹⁵In of atom 6", "is": "the most changed metal within 4 Å", "neighbours": "O at 2.05, 2.08, 2.09, 2.14 and 2.29 Å; nearest metal Ga at 3.03 Å", "from_the_defect_Å": 2.59, "in_the_perfect_film": "O at 2.12, 2.15, 2.16, 2.16, 2.23 and 2.27 Å; nearest metal Ga at 3.10 Å", "moved_from_there_Å": 0.42, "in_the_perfect_film_in_r²SCAN": {"C_Q_MHz": -122, "η": 0.93}, "C_Q_MHz": {"r²SCAN": 260, "LAK": 256, "HSE06": 272}, "η": {"r²SCAN": 0.36, "LAK": 0.36, "HSE06": 0.37}}], "other_atoms_within_4_Å": {"columns": "the atom (and its neighbours), its distance from the defect in Å, C_Q in MHz in the perfect film in r²SCAN, the same here in r²SCAN, LAK and HSE06, and η here in r²SCAN", "rows": ["Zn 71 (4 O) 1.83 32.6 13.9 14.3 14.2 0.35", "Ga 44 (4 O, was 5 O) 2.00 -11.1 20.0 19.9 20.7 0.77", "O 131 (InGaZn, was InGa2Zn) 2.06 -3.20 6.39 6.02 6.59 0.54", "O 148 (In2Zn) 2.65 -3.18 4.73 4.42 4.98 0.43", "O 152 (In2Zn) 2.70 3.31 5.24 4.85 5.51 0.14", "O 136 (In3Ga) 2.76 3.29 3.38 3.15 3.55 0.47", "O 145 (InGa2, was In2Ga2) 3.03 4.69 5.43 5.18 5.55 0.14", "In 26 (5 O) 3.27 117 104 104 113 0.73", "In 23 (5 O) 3.41 -215 -163 -161 -174 0.65", "O 114 (In3Zn) 3.41 4.17 4.07 3.86 4.24 0.45", "O 101 (GaZn3) 3.61 -3.15 -3.16 -3.13 -3.25 0.27", "In 16 (6 O, was 5 O) 3.61 -205 -250 -249 -265 0.13", "O 160 (In3Zn) 3.64 1.24 1.72 1.49 1.92 0.63", "O 115 (In4) 3.72 4.45 5.08 4.73 5.35 0.07", "In 35 (6 O) 3.77 250 219 217 229 0.50", "O 150 (In2Zn2) 3.81 2.19 -2.40 -2.18 -2.58 0.79", "O 94 (In2Zn2) 3.81 -3.02 -3.10 -2.95 -3.25 0.65"]}, "run_times": ["r²SCAN ground state, with core levels and field gradients, in VASP, 2 runs (167 to 168 atoms): 420 to 721 s each on 16 vCPUs (AMD EPYC).", "LAK ground state, with core levels and field gradients, in VASP (167 atoms): 742 s on 16 vCPUs (AMD EPYC).", "HSE06 ground state, with core levels and field gradients, in VASP (167 atoms): 3,793 s on 16 vCPUs (AMD EPYC)."]}